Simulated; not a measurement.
{"formula": "Rh5IrS8", "space_group": "F-43m", "property": "band gap", "method": {"name": "HSE06, without phonons or spin–orbit coupling, but for the values that name the coupling", "program": "dft", "known_error": "In our tests HSE06 closed several narrow gaps, of up to 0.3 eV, and an optical one of 0.75 eV. A zero can also be false where the real crystal has a lower symmetry."}, "notes": ["The calculation keeps the crystal's symmetry, so it could miss a gap that needs orbitals or charges to order, or atoms to pair."], "structure": {"cell": {"a": 9.799}, "sites": [["Rh", "4a", 0, 0, 0], ["Rh", "16e", 0.6252, 0.6252, 0.6252], ["Ir", "4c", 0.25, 0.25, 0.25], ["S", "16e", 0.3823, 0.3823, 0.3823], ["S", "16e", 0.8668, 0.8668, 0.8668]], "relaxed_in": "r²SCAN", "starting_structure": "a calculated one from the Alexandria database"}, "values": {"band_gap_eV": 0.0, "band_gap_with_spin_orbit_eV": 0.0}, "ground_state": {"method": "r²SCAN", "program": "dft", "energy_above_hull_meV_per_atom": 85, "band_gap_eV": 0.0, "band_gap_with_spin_orbit_eV": 0.0, "magnetic_order": "none"}, "notes_on_the_results": {"notes": ["When HSE06 is made self-consistent with spin–orbit coupling, there is still no gap."]}, "run_times": {"this_property": ["HSE06 single point with band energies (14 atoms, 4×4×4 k-mesh, bands at 4 k-points): 75 s on 16 vCPUs (Intel Xeon).", "HSE06 single point (14 atoms, 4×4×4 k-mesh): 27 s on 16 vCPUs (Intel Xeon).", "r²SCAN+SOC single point with band energies (14 atoms, 5×5×5 k-mesh, with a search for the band edges over many further k-points): 28 s on 16 vCPUs (Intel Xeon).", "HSE06+SOC single point with band energies (14 atoms, 4×4×4 k-mesh, bands at 3 k-points): 8.3 min on 32 vCPUs (Intel Xeon).", "Together these used 5.0 vCPU-hours."]}}